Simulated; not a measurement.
{"formula": "SrMgSe2", "space_group": "R-3m", "property": "spin–orbit splittings at the band edges", "method": {"name": "r²SCAN with spin–orbit coupling", "program": "dft", "known_error": "In our tests on 11 semiconductors with no atom heavier than tellurium, r²SCAN's split-off energies were typically 5% under the measured ones (in Carrier and Wei, arXiv:cond-mat/0403409), while its gaps are usually too narrow, and its spin splittings have had only one test against measurement (Sakano et al., arXiv:1205.3005)."}, "notes": ["The bands, and so the gap, were made self-consistent with spin–orbit coupling, with no atom moved.", "The crystal has an inversion, which with time reversal keeps every level twofold, so no band's spins are split.", "Coordinates of k are in the reciprocal axes of the conventional cell.", "The remaining notes are on the crystal's structure and ground state.", "The gap in r²SCAN+rVV10 is typically 20 to 30% too narrow, by our tests."], "structure": {"cell": {"a": 4.136, "c": 20.3}, "sites": [["Sr", "3a", 0, 0, 0], ["Mg", "3b", 0, 0, 0.5], ["Se", "6c", 0, 0, 0.2391]], "relaxed_in": "r²SCAN+rVV10", "starting_structure": "a calculated one from the Alexandria database"}, "values": {"r²SCAN_gap_without_the_coupling_eV": 2.78, "r²SCAN_gap_with_the_coupling_eV": 2.7, "valence_top_at": "Γ", "conduction_bottom_at": "zone-boundary point k = (0, 0.5, 1)", "valence_split_off_energy_eV": 0.4, "valence_spin_splitting_meV": 0, "valence_spin_splitting_coefficient_α_eV_Å": 0, "conduction_spin_splitting_meV": 0, "conduction_spin_splitting_coefficient_α_eV_Å": 0}, "ground_state": {"method": "r²SCAN+rVV10", "program": "dft", "energy_above_hull_meV_per_atom": 56, "magnetic_order": "none"}, "notes_on_the_results": {"notes": ["Without the coupling, the valence edge at Γ has three levels within 221 meV. With it, the second pair of levels there lies 173 meV lower than the first, and the third 520 meV lower. That fits one threefold level which the crystal field has split, with a split-off energy of 401 meV, though the levels' orbitals weren't examined.", "Without the coupling, the conduction edge isn't a threefold level that lies clear of the other bands, so it gets no split-off energy."]}, "run_times": {"this_property": ["r²SCAN single point, 2 runs (4 atoms): 5 s (108 k-points) and 6 s (392 k-points) on 4 vCPUs (AMD EPYC).", "r²SCAN single point with band energies, 2 runs (4 atoms, 108 k-points): 4 s (bands at 8 k-points) and 6 s (bands at 68 k-points) on 4 vCPUs (AMD EPYC).", "r²SCAN+SOC single point with band energies (4 atoms, 108 k-points, with a search for the band edges over many further k-points): 7 s on 16 vCPUs (AMD EPYC).", "Together these used 3.3 vCPU-minutes."]}}